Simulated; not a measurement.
{"formula": "K3GeTe3", "space_group": "C2/c", "property": "orbital make-up of the electronic states", "method": {"name": "r²SCAN+rVV10, with Löwdin's projections of the states", "program": "our DFT code", "known_error": "In our tests on 61 crystals, our DFT code and VASP agreed within 0.05 eV on a centre and 1 point on a share nine times in ten, but another choice of orbitals often changes a share by 10 to 60% of itself, and typically moves a centre by 0.1 eV, or by 0.3 for an early metal's d and 0.7 for a metal's p."}, "notes": ["Our DFT code projects the states on free atoms' orbitals, made orthogonal by Löwdin's method, and our own script averages over energy, so counts and shares are approximate.", "A shell's centre is the mean energy of the middle 80% of its filled states, over all its element's atoms, and its marks are the means around their 10% and 90% points. Its count includes its share of the bonds, so a formally empty shell has one too.", "Energies are from the valence-band top, and states are counted down to −17 eV. A shell may have gaps between its marks, so its centre is a mean and needn't be a level. Weight in a distant band can pull a mark far out, and the centre too.", "The shares of the highest filled and the lowest empty state are means over any states that are degenerate with them. Those within 0.3 eV can differ, since a flatter band nearby can outweigh that state.", "The rest of the states lies in shells that aren't named, such as most elements' outer s, or in no orbital, as between the atoms. Most metals' empty p shells aren't projected on, so their neighbours' counts and shares take in part of that weight.", "These states are calculated without spin–orbit coupling, which would split Te 5p.", "The remaining notes are on the crystal's structure and ground state.", "The gap in r²SCAN+rVV10 is typically 20 to 30% too narrow, by our tests."], "values": {"filled_shells": {"K 3p": {"electrons_per_atom": 6.0, "centre_eV": -13.81, "lower_mark_eV": -14.0, "upper_mark_eV": -13.6}, "Ge 4s": {"electrons_per_atom": 1.4, "centre_eV": -8.72, "lower_mark_eV": -11.6, "upper_mark_eV": -5.2}, "Ge 4p": {"electrons_per_atom": 2.5, "centre_eV": null, "lower_mark_eV": null, "upper_mark_eV": -1.5}, "Te 5s": {"electrons_per_atom": 1.8, "centre_eV": -9.94, "lower_mark_eV": -11.3, "upper_mark_eV": -6.8}, "Te 5p": {"electrons_per_atom": 4.8, "centre_eV": -1.26, "lower_mark_eV": -3.4, "upper_mark_eV": -0.3}}, "shares_within_0.3_eV_of_the_valence_band_top_percent": {"Te 5p": 92, "Ge 4p": 4, "Ge 4s": 1, "the rest": 3}, "shares_within_0.3_eV_of_the_conduction_band_bottom_percent": {"Te 5p": 55, "Ge 4s": 28, "Te 5s": 4, "Ge 4p": 2, "the rest": 11}, "shares_of_the_highest_filled_state_percent": {"Te 5p": 97, "Ge 4p": 1, "the rest": 2}, "shares_of_the_lowest_empty_state_percent": {"Te 5p": 51, "Ge 4s": 30, "Te 5s": 5, "Ge 4p": 2, "the rest": 11}}, "structure": {"cell": {"a": 15.949, "b": 13.439, "c": 9.633, "beta": 95.6}, "sites": [["K", "4e", 0, 0.0929, 0.25], ["K", "4e", 0, 0.3987, 0.25], ["K", "8f", 0.0895, 0.293, 0.6338], ["K", "8f", 0.2284, 0.0167, 0.7121], ["Ge", "8f", 0.1786, 0.2556, 0.042], ["Te", "8f", 0.0847, 0.1153, 0.9324], ["Te", "8f", 0.1116, 0.426, 0.9682], ["Te", "8f", 0.1895, 0.2389, 0.3124]], "relaxed_in": "r²SCAN+rVV10", "starting_structure": "a measured one from the Crystallography Open Database"}, "ground_state": {"method": "r²SCAN+rVV10", "program": "our DFT code", "energy_above_hull_meV_per_atom": 0, "magnetic_order": "none"}, "notes_on_the_results": {"notes": ["Part of Ge 4p lies far down, among the s bands, which pull its lower mark down to −10.1 eV, and can pull its centre too, which comes out at −4.03 eV, so neither is given as a value.", "The highest energy at which K 3p holds most of the states is −13.58 eV, and the next band begins 1.85 eV above that."]}, "run_times": {"this_property": ["Our DFT code, r²SCAN+rVV10 single point with density of states (28 atoms, 3×3×3 k-mesh, 6×6×6 k-mesh for the density of states): 2.6 min on 16 vCPUs (AMD EPYC)."]}}